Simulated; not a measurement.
{"formula": "InSbO3", "space_group": "R-3", "property": "one free layer's structure and bands, and the energy to peel it off the crystal", "method": {"name": "r²SCAN+rVV10, with HSE06 for the gap that is marked so", "program": "dft", "known_error": "In our tests its exfoliation energies lay within the wide scatter of measurements for three crystals and 35% under the one measurement for a fourth, the gaps of 11 monolayers were on average a fifth narrower than tunnelling spectra give on a substrate (which itself narrows them), and the ionisation energies of three dichalcogenides were within 0.15 eV of the usual values on a substrate, so that with the narrow gaps their affinities came out 0.4 to 0.6 eV too large, while wide-gap BN's ionisation energy was 1.5 eV too small. Those tests were all without HSE06."}, "notes": ["The layer's other figures leave out spin–orbit coupling.", "The layer was relaxed with about 14 Å of vacuum between its images, keeping its symmetry, and wasn't tested for distortions or unstable vibrations. Its cell is converged to about 0.3% by its stress, with any steps made between relaxations in fixed cells.", "The space group and the ground state are the bulk crystal's, as are the sizes of the errors in the later notes, though their warnings about the method hold for the layer too.", "The remaining notes are on the crystal's structure and ground state.", "The gap in r²SCAN+rVV10 is typically 20 to 30% too narrow, by our tests."], "caution": "Some of these results are doubtful; see the notes after them.", "values": {"exfoliation_energy_meV_per_Å2": 14.8, "exfoliation_energy_meV_per_atom": 37, "layer_band_gap_eV": 3.81, "layer_gap_is_direct": false, "layer_least_direct_gap_eV": 4.03, "layer_valence_top_at": "K", "layer_conduction_bottom_at": "Γ", "layer_band_gap_hse06_eV": 4.5, "layer_band_gap_with_spin_orbit_eV": 3.78, "layer_ionisation_energy_eV": 5.8, "layer_electron_affinity_eV": 1.99, "layer_magnetic_order": "none", "layer_thickness_between_outermost_nuclei_Å": 4.21, "layer_strain_when_freed_percent": -0.2, "layer_spacing_in_the_crystal_Å": 6.67, "shortest_contact_between_layers_Å": 3.85}, "structure": {"free_layer": {"layer_group_in_its_standard_setting": "p-31m", "cell": {"a": 5.354, "b": 5.354, "gamma": 120.0}, "columns": ["element", "x", "y", "height_Å"], "atoms": [["In", 0.3333, 0.6667, 0.0], ["In", 0.6667, 0.3333, 0.0], ["Sb", 0.0, 0.0, -2.105], ["Sb", 0.0, 0.0, 2.105], ["O", 0.0, 0.3254, -1.181], ["O", 0.3254, 0.0, -1.181], ["O", 0.6746, 0.6746, -1.181], ["O", 0.0, 0.6746, 1.181], ["O", 0.3254, 0.3254, 1.181], ["O", 0.6746, 0.0, 1.181]], "relaxed_in": "r²SCAN+rVV10"}, "bulk_crystal": {"cell": {"a": 5.366, "c": 20.01}, "sites": [["In", "6c", 0, 0, 0.1667], ["Sb", "6c", 0, 0, 0.3951], ["O", "18f", -0.0005, 0.3254, 0.4412]], "relaxed_in": "r²SCAN+rVV10", "starting_structure": "a calculated one from the Open Quantum Materials Database"}}, "ground_state": {"method": "r²SCAN+rVV10", "program": "dft", "energy_above_hull_meV_per_atom": 59, "magnetic_order": "none"}, "notes_on_the_results": {"notes": ["Where the edges lie is less sure than the gap, since other valleys may come close.", "In HSE06, by the DFT code, at the same positions and without spin–orbit coupling, the layer's gap is 4.50 eV, indirect by 0.24 eV. The crystal's gap in HSE06 is 4.22 eV.", "In the DFT code's r²SCAN+rVV10, the layer's gap is 3.78 eV with spin–orbit coupling and 3.80 eV without.", "The shortest contact between the crystal's layers is Sb–O, which may be partly a chemical bond, unlike those in the van der Waals crystals of our tests."]}, "run_times": {"this_property": ["r²SCAN+rVV10 single point, 5 runs (10 atoms): from 7 s (25 k-points, cell with vacuum) to 12 s (100 k-points) on 4 vCPUs (AMD EPYC), summing to 47 s.", "r²SCAN+rVV10 relaxation in a fixed cell, 3 runs (10 atoms, 25 k-points, cell with vacuum): from 11 s (4 steps) to 15 s (5 steps) on 4 vCPUs (AMD EPYC), summing to 39 s.", "r²SCAN+rVV10 single point with band energies, 2 runs (10 atoms, 25 k-points, bands at 39 k-points, cell with vacuum): 7 to 9 s each on 16 vCPUs (AMD EPYC).", "r²SCAN+rVV10 single point with band energies, 2 runs (10 atoms, 25 k-points, cell with vacuum): 10 s (bands at 12 k-points) and 10 s (bands at 13 k-points) on 4 vCPUs (AMD EPYC).", "HSE06 single point with band energies, 2 runs (10 atoms): 12 s (32 k-points, bands at 5 k-points) and 20 s (16 k-points, bands at 4 k-points, cell with vacuum) on 16 vCPUs (AMD EPYC).", "r²SCAN+rVV10+SOC single point with band energies (10 atoms, 32 k-points, bands at 10 k-points, cell with vacuum): 9 s on 16 vCPUs (AMD EPYC).", "Together these used 22 vCPU-minutes."]}}